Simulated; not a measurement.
{"fragment": "MoO", "formula": "MoO", "covered_by": "O*, 16 in the cell, or 11.8 a nm²", "face": "Mo₃Si(110)", "about": "Part of a network of reactions for the thermal atomic layer deposition of Mo3Si on itself. The slab was cut from the crystal at rev-vdW-DF2's lattice (a = 4.891 Å), and is 6.7 Å thick, with its lowest 44% of atoms held and Si outermost. In rev-vdW-DF2 it had the lowest surface energy of 15 endings of 5 low-index faces that aren't polar, each in its smallest cell, at chemical potentials midway between those of the film's equilibria with its two neighbouring solids. In rev-vdW-DF2's tests of this slab with Cl, CO and an adatom, a finer k-mesh than the energies' moved an energy of adsorption by up to 0.008 eV (0.5%), a wider cell (where the site was the same) by 0.005 eV (0.3%), and more held layers by 0.05 eV (3.1%), where the percentages are of those energies' mean size.", "method": "Plane-wave PAW DFT in our DFT code. rev-vdW-DF2 made the structures and vibrations, from starts that learned potentials proposed, and r²SCAN+rVV10, optB88-vdW and RPBE are single points on those structures. optB88-vdW is close kin to rev-vdW-DF2, so their agreement shows little. RPBE has no dispersion, so it binds large fragments too weakly, to the slab and to each other. A star marks what is adsorbed. Energies are electronic, with no zero-point energy unless they say so. PET-MAD ran with D3 dispersion. The slab is Mo48Si24, with its lowest 32 atoms held, in a cell of 1.35 nm² by 22.5 Å, with a dipole correction. Its k-mesh is 2×2 shifted for structures and 3×3 shifted for energies, which are extrapolated from a Gaussian smearing of 0.2 eV. Each energy had a search for lower electronic states. rev-vdW-DF2's also tested for a magnet, and the other methods have spin only where it found one. In a bond or a structure the slab's atoms are marked (s) and the layer's (l), and z is from the slab's highest atom under the layer alone. Atoms count as bonded within 1.22 times the sum of their covalent radii plus 0.1 Å, and hollows of different stacking aren't told apart. Wavenumbers are with the slab held still, so by the reduced mass the stretch of a bond to one of its atoms is too low, by up to about half where that atom is much the lighter. The layer is held still too, so the stretch of a heavy atom's bond to one of its light atoms can be several times too low. The layer's copies are spectators, and whatever the equation names is added to them. Every structure has that same count, which stay whole on the slab but are arranged anew, and its energy is taken against the layer alone, as its own search arranged it, which needn't be the lowest way. What is added can squeeze the spectators into the rest of a small cell, which can cost more than on a wide face at this coverage. Only a metal atom that is added, bare or in a complex, may bond to spectators, and not if one of its ligands is their like. Any other bond to one counts as another species, and so as another step. Whether such a layer would form, or last at a process's temperature, isn't tested here.", "the_layer_alone_in_rev-vdW-DF2": {"copies_by_their_bonds": {"O to 2 Mo and 1 Si": 14, "O to 2 Si": 2}, "it_rebuilds_the_face": "It moves atoms of the slab by up to about 1.1 Å."}, "known_errors": ["Against 9 binding energies of H, O and small molecules on Ru, Rh and Ir, derived from measurements, the mean absolute error was 0.33 eV (29% of the mean size) in rev-vdW-DF2, 0.49 (43%) in r²SCAN+rVV10, 0.33 (29%) in optB88-vdW and 0.29 (25%) in RPBE. In rev-vdW-DF2, all of them were too strong. RPBE's error is mostly that of NH₃ and two alkanes, which it binds too weakly or not at all. In rev-vdW-DF2, 7 differences between them of over 0.2 eV (0.61 on average) were 25% off, and 100% had the right sign. So rev-vdW-DF2 missed our pass mark (0.2 eV and 25%, with differences under 50% off and 85% right in sign). Trends between faces are barely tested. No measured case had a halogen, a precursor or a large ligand, or was on Mo or a compound.", "In all 26 whole reactions that were checked against tabulated enthalpies (of metal halides, carbonyls and RuO₄), all four methods put the way from the gaseous precursor to the film too far uphill, by a mean 1.6 to 1.9 eV a molecule (47% to 57% of the mean size). Their spread doesn't show this error, and how it's shared among the steps is unknown.", "That check is of clean faces. Among spectators only two values were checked, water's binding among O on Ru and CO's barrier to burning among O on Rh (with 0.44 of a layer, against the measured 0.5), and the mean absolute error was 0.18 eV (20% of the mean size) in rev-vdW-DF2, 0.33 (37%) in r²SCAN+rVV10, 0.18 (21%) in optB88-vdW and 0.27 (30%) in RPBE. These are too few for a pass.", "A lower arrangement may exist. A fragment that is no step's reactant has seldom had such a start.", "Of 161 random states and tops on covered faces, a search twice as long from another seed found one lower by over 0.1 eV for 29 (18%), by 1.12 eV at most, and only a higher one for 25. It found one for 1 of the 2 that had none.", "In 14 random cases with no spin in the narrower cells, VASP's r²SCAN+rVV10 gave the saddles' heights over their two ends within 0.008 eV of this program's on average (1.0% of their mean size), and 0.04 eV at worst."], "search": "The learned potential PET-MAD relaxed 120 starts, and then 96 changes to the lowest. One more had DFT's state on the clean face, held while the spectators settled. Some were set aside, as it bonded to a spectator (94 starts); one of the slab's atoms left its site (3 starts). Another learned potential relaxed the lowest again. DFT relaxed 6 of the proposed structures.", "reaction": "Mo(solid) + H2O(g) → MoO* + H2(g)", "its_energy_eV": {"covered": {"rev-vdW-DF2": 0.49, "r²SCAN+rVV10": 0.34, "optB88-vdW": 0.26, "RPBE": 1.02, "range": "0.76 eV, 144% of their mean size (0.23 eV without RPBE)", "signs": "agree"}, "clean": {"rev-vdW-DF2": -0.09, "r²SCAN+rVV10": 0.0, "optB88-vdW": -0.2, "RPBE": 0.11}}, "rise_from_the_clean_face_eV": {"rev-vdW-DF2": 0.58, "r²SCAN+rVV10": 0.34, "optB88-vdW": 0.46, "RPBE": 0.91, "range": "0.57 eV, 100% of their mean size (0.24 eV without RPBE)", "signs": "agree"}, "in_rev-vdW-DF2": {"bonded": "Mo to 3 Mo and 3 Si; O to 1 Si", "bonded_on_the_clean_face": "Mo to 3 Mo and 3 Si; O to 1 Si", "bonds_to_the_slab_Å": {"Mo1–Si(s)": [2.37, 2.39, 2.52], "Mo1–Mo(s)": [2.86, 2.91, 2.92], "O2–Si(s)": [1.68]}, "own_bonds_Å": {"Mo1–O2": 1.91}, "bader_charge_e": -0.67, "bader_charges_e": {"Mo1": 0.59, "O2": -1.26}, "work_function_eV": {"the_layer_alone": 5.89, "with_it": 5.67}, "to_the_nearest_spectators_Å": ["O2–O(l) 2.69", "Mo1–O(l) 3.19", "Mo1–O(l) 3.48"], "structure_Å": "Mo1 0.00 0.00 0.51; O2 -1.69 0.30 1.35; Mo(s) -0.84 0.94 -2.10; Mo(s) 1.10 -0.54 -2.14; Mo(s) -1.39 -1.87 -1.15; Si(s) 1.28 1.74 -0.44; Si(s) -2.41 0.25 -0.17; Si(s) 1.02 -2.12 0.08; O(l) -3.72 1.23 -0.14; O(l) -0.29 -3.15 0.16; O(l) 1.14 3.27 0.28"}, "notes_on_the_results": {"doubts": ["MoO*, with the layer, moves an atom of the slab by about 1.05 Å, so it doesn't simply lie on the face as that was cut."]}, "run_times": ["a search for a fragment's layers with the learned potential PET-MAD (104 atoms): 3,660 s on 16 vCPUs (AMD EPYC).", "anneals by molecular dynamics, and relaxations with a learned potential, and not DFT (88 atoms): 90 s on one shared H100.", "relaxations with a learned potential, and not DFT, 2 runs (88 to 90 atoms): 2 to 3 s each on one shared H100.", "rev-vdW-DF2 relaxation of a slab in our DFT code, 11 runs (88 to 90 atoms): 62 to 426 s each on 16 vCPUs (AMD EPYC, Intel Xeon).", "rev-vdW-DF2 single point on a slab in our DFT code, with a search for lower electronic states, 3 runs (88 to 90 atoms): 33 to 503 s each on 16 vCPUs (AMD EPYC).", "a search for a fragment's poses with the learned potential PET-MAD (74 atoms): 119 s on 16 vCPUs (AMD EPYC).", "a search for a fragment's poses among spectators with the learned potential PET-MAD (90 atoms): 682 s on 16 vCPUs (AMD EPYC).", "a search for spectators' places around a held fragment with the learned potential PET-MAD (90 atoms): 428 s on 16 vCPUs (Intel Xeon).", "r²SCAN+rVV10 single point on a slab in our DFT code, with a search for lower electronic states, 2 runs (88 to 90 atoms): 220 to 975 s each on 16 vCPUs (AMD EPYC, Intel Xeon).", "optB88-vdW single point on a slab in our DFT code, with a search for lower electronic states, 2 runs (88 to 90 atoms): 57 to 63 s each on 16 vCPUs (AMD EPYC).", "RPBE single point on a slab in our DFT code, with a search for lower electronic states, 2 runs (88 to 90 atoms): 42 to 64 s each on 16 vCPUs (AMD EPYC).", "rev-vdW-DF2 force constants of an adsorbate by finite differences in our DFT code (90 atoms): 197 s on 16 vCPUs (AMD EPYC)."]}